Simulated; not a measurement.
{"series": "A molecule breaks one of a surface atom's bonds (the proton's relay: none; the surface: Si(100)-(2×1), with one Cl on each dimer atom; the site: 1; the bond: to *Si (a back bond); the atom's end groups: Cl₂; the atom's bonds to the solid: 2; the earlier steps: 1 × Cl₂; the reacting element: Ge)", "what_changes": "the etchant", "about": "These values are gathered from the members' own records, and the series may have further members that aren't given here. A pair of members is compared in the methods that have both. The methods disagree on it if two put it in opposite orders, each by more than any stated margin, and it's otherwise too close to tell if one is within that margin. Signs are counted likewise. A percentage is null where the mean size is within the margin. Agreement between methods doesn't show that they're right.", "quantities": [{"quantity": "the barrier from the lowest earlier minimum on the surface to the saddle, in eV", "methods_and_checks": ["Plane-wave PAW DFT on slabs in the DFT code, with no zero-point terms. A learned potential proposed the structures, r²SCAN+rVV10 converged them, and any other method is a single point on those. Where 17 saddles from the same search were set against experiments, mostly for small molecules on silicon and metals, r²SCAN+rVV10's energy from the gas was off by 0.38 eV on average (70% of their mean size), and too low in 16. Against seven measured activation energies of eliminations from silanes, halodisilanes and germanes in the gas, r²SCAN+rVV10 with zero-point terms was off by 0.18 eV on average (8%), and missed our mark on the changes between like reactions (0.28 eV off, or about 100% of their mean size). On those molecules ωB97M-V (7%) and CCSD(T) (5%) met our marks. The highest step of one atom's removal didn't predict the measured activation energies of eight whole etches of Si and SiO₂, and missed our mark. Three of those, all by halogens or their atoms, had a stage for which no path to a stable product was found, and the other five were off by 0.8 eV on average (about 80%). RPBE has no dispersion term, so can put a state that dispersion binds, as it does a large adsorbed molecule, far too high. The methods' agreement is therefore also counted without it. A value “on a cluster” is a hybrid's on the slab, corrected to the named method on a cluster that is cut from it, and so isn't independent of that hybrid's."], "members": [{"member": "Cl₂", "note": "Its own record lists a doubt. Its layer is crowded, and the value includes that strain or its relief.", "r²SCAN+rVV10": 0.56, "CCSD(T) on a cluster": 0.89, "HSE06-D3(BJ)": 0.7, "rev-vdW-DF2": 0.49, "RPBE": 1.2, "ωB97M-V on a cluster": 0.92}, {"member": "HCl", "note": "Its own record lists a doubt. Its layer is crowded, and the value includes that strain or its relief. DFT also followed a path whose top lies 0.45 eV lower. It was passed over for a side reaction or for its product, so there may be an easier way.", "r²SCAN+rVV10": 1.64, "CCSD(T) on a cluster": 2.02, "HSE06-D3(BJ)": 1.72, "rev-vdW-DF2": 1.57, "RPBE": 2.15, "ωB97M-V on a cluster": 1.99}], "agreement": {"margin": 0.03, "all methods but CCSD(T) on a cluster and RPBE and ωB97M-V on a cluster": {"on_each_member's_sign": {"agree": 2, "disagree": 0}, "on_each_pair's_order": {"agree": 1, "disagree": 0}}, "all methods": {"on_each_member's_sign": {"agree": 2, "disagree": 0}, "on_each_pair's_order": {"agree": 1, "disagree": 0}}, "HSE06-D3(BJ) against r²SCAN+rVV10": {"on_each_member's_sign": {"agree": 2, "disagree": 0}, "on_each_pair's_order": {"agree": 1, "disagree": 0}, "mean_difference": 0.11, "mean_absolute_difference_as_percent_of_the_mean_size": 10.0, "mean_absolute_difference_in_changes_between_members_as_percent_of_their_mean_size": 5.6}, "rev-vdW-DF2 against r²SCAN+rVV10": {"on_each_member's_sign": {"agree": 2, "disagree": 0}, "on_each_pair's_order": {"agree": 1, "disagree": 0}, "mean_difference": -0.07, "mean_absolute_difference_as_percent_of_the_mean_size": 6.4, "mean_absolute_difference_in_changes_between_members_as_percent_of_their_mean_size": 0.0}, "CCSD(T) on a cluster against r²SCAN+rVV10": {"on_each_member's_sign": {"agree": 2, "disagree": 0}, "on_each_pair's_order": {"agree": 1, "disagree": 0}, "mean_difference": 0.355, "mean_absolute_difference_as_percent_of_the_mean_size": 32.3, "mean_absolute_difference_in_changes_between_members_as_percent_of_their_mean_size": 4.6}, "RPBE against r²SCAN+rVV10": {"on_each_member's_sign": {"agree": 2, "disagree": 0}, "on_each_pair's_order": {"agree": 1, "disagree": 0}, "mean_difference": 0.575, "mean_absolute_difference_as_percent_of_the_mean_size": 52.3, "mean_absolute_difference_in_changes_between_members_as_percent_of_their_mean_size": 12.0}, "ωB97M-V on a cluster against r²SCAN+rVV10": {"on_each_member's_sign": {"agree": 2, "disagree": 0}, "on_each_pair's_order": {"agree": 1, "disagree": 0}, "mean_difference": 0.355, "mean_absolute_difference_as_percent_of_the_mean_size": 32.3, "mean_absolute_difference_in_changes_between_members_as_percent_of_their_mean_size": 0.9}}}, {"quantity": "the largest rise on the whole way from the reactants to the products, any desorption included, in eV", "methods_and_checks": ["Plane-wave PAW DFT on slabs in the DFT code, with no zero-point terms. A learned potential proposed the structures, r²SCAN+rVV10 converged them, and any other method is a single point on those. Where 17 saddles from the same search were set against experiments, mostly for small molecules on silicon and metals, r²SCAN+rVV10's energy from the gas was off by 0.38 eV on average (70% of their mean size), and too low in 16. Against seven measured activation energies of eliminations from silanes, halodisilanes and germanes in the gas, r²SCAN+rVV10 with zero-point terms was off by 0.18 eV on average (8%), and missed our mark on the changes between like reactions (0.28 eV off, or about 100% of their mean size). On those molecules ωB97M-V (7%) and CCSD(T) (5%) met our marks. The highest step of one atom's removal didn't predict the measured activation energies of eight whole etches of Si and SiO₂, and missed our mark. Three of those, all by halogens or their atoms, had a stage for which no path to a stable product was found, and the other five were off by 0.8 eV on average (about 80%). RPBE has no dispersion term, so can put a state that dispersion binds, as it does a large adsorbed molecule, far too high. The methods' agreement is therefore also counted without it. A value “on a cluster” is a hybrid's on the slab, corrected to the named method on a cluster that is cut from it, and so isn't independent of that hybrid's."], "members": [{"member": "Cl₂", "note": "Its own record lists a doubt. Its layer is crowded, and the value includes that strain or its relief.", "r²SCAN+rVV10": 0.56, "CCSD(T) on a cluster": 0.89, "HSE06-D3(BJ)": 0.7, "rev-vdW-DF2": 0.49, "RPBE": 1.29, "ωB97M-V on a cluster": 0.92}, {"member": "HCl", "note": "Its own record lists a doubt. Its layer is crowded, and the value includes that strain or its relief.", "r²SCAN+rVV10": 1.64, "CCSD(T) on a cluster": 2.02, "HSE06-D3(BJ)": 1.72, "rev-vdW-DF2": 1.57, "RPBE": 2.15, "ωB97M-V on a cluster": 1.99}], "agreement": {"margin": 0.03, "all methods but CCSD(T) on a cluster and RPBE and ωB97M-V on a cluster": {"on_each_member's_sign": {"agree": 2, "disagree": 0}, "on_each_pair's_order": {"agree": 1, "disagree": 0}}, "all methods": {"on_each_member's_sign": {"agree": 2, "disagree": 0}, "on_each_pair's_order": {"agree": 1, "disagree": 0}}, "HSE06-D3(BJ) against r²SCAN+rVV10": {"on_each_member's_sign": {"agree": 2, "disagree": 0}, "on_each_pair's_order": {"agree": 1, "disagree": 0}, "mean_difference": 0.11, "mean_absolute_difference_as_percent_of_the_mean_size": 10.0, "mean_absolute_difference_in_changes_between_members_as_percent_of_their_mean_size": 5.6}, "rev-vdW-DF2 against r²SCAN+rVV10": {"on_each_member's_sign": {"agree": 2, "disagree": 0}, "on_each_pair's_order": {"agree": 1, "disagree": 0}, "mean_difference": -0.07, "mean_absolute_difference_as_percent_of_the_mean_size": 6.4, "mean_absolute_difference_in_changes_between_members_as_percent_of_their_mean_size": 0.0}, "CCSD(T) on a cluster against r²SCAN+rVV10": {"on_each_member's_sign": {"agree": 2, "disagree": 0}, "on_each_pair's_order": {"agree": 1, "disagree": 0}, "mean_difference": 0.355, "mean_absolute_difference_as_percent_of_the_mean_size": 32.3, "mean_absolute_difference_in_changes_between_members_as_percent_of_their_mean_size": 4.6}, "RPBE against r²SCAN+rVV10": {"on_each_member's_sign": {"agree": 2, "disagree": 0}, "on_each_pair's_order": {"agree": 1, "disagree": 0}, "mean_difference": 0.62, "mean_absolute_difference_as_percent_of_the_mean_size": 56.4, "mean_absolute_difference_in_changes_between_members_as_percent_of_their_mean_size": 20.4}, "ωB97M-V on a cluster against r²SCAN+rVV10": {"on_each_member's_sign": {"agree": 2, "disagree": 0}, "on_each_pair's_order": {"agree": 1, "disagree": 0}, "mean_difference": 0.355, "mean_absolute_difference_as_percent_of_the_mean_size": 32.3, "mean_absolute_difference_in_changes_between_members_as_percent_of_their_mean_size": 0.9}}}, {"quantity": "the saddle's energy from the gas, in eV", "methods_and_checks": ["Plane-wave PAW DFT on slabs in the DFT code, with no zero-point terms. A learned potential proposed the structures, r²SCAN+rVV10 converged them, and any other method is a single point on those. Where 17 saddles from the same search were set against experiments, mostly for small molecules on silicon and metals, r²SCAN+rVV10's energy from the gas was off by 0.38 eV on average (70% of their mean size), and too low in 16. Against seven measured activation energies of eliminations from silanes, halodisilanes and germanes in the gas, r²SCAN+rVV10 with zero-point terms was off by 0.18 eV on average (8%), and missed our mark on the changes between like reactions (0.28 eV off, or about 100% of their mean size). On those molecules ωB97M-V (7%) and CCSD(T) (5%) met our marks. The highest step of one atom's removal didn't predict the measured activation energies of eight whole etches of Si and SiO₂, and missed our mark. Three of those, all by halogens or their atoms, had a stage for which no path to a stable product was found, and the other five were off by 0.8 eV on average (about 80%). RPBE has no dispersion term, so can put a state that dispersion binds, as it does a large adsorbed molecule, far too high. The methods' agreement is therefore also counted without it. A value “on a cluster” is a hybrid's on the slab, corrected to the named method on a cluster that is cut from it, and so isn't independent of that hybrid's."], "members": [{"member": "Cl₂", "note": "Its own record lists a doubt. Its layer is crowded, and the value includes that strain or its relief.", "r²SCAN+rVV10": 0.37, "CCSD(T) on a cluster": 0.72, "HSE06-D3(BJ)": 0.51, "rev-vdW-DF2": 0.32, "RPBE": 1.29, "ωB97M-V on a cluster": 0.75}, {"member": "HCl", "note": "Its own record lists a doubt. Its layer is crowded, and the value includes that strain or its relief. ", "r²SCAN+rVV10": 1.38, "CCSD(T) on a cluster": 1.79, "HSE06-D3(BJ)": 1.44, "rev-vdW-DF2": 1.29, "RPBE": 2.02, "ωB97M-V on a cluster": 1.74}], "agreement": {"margin": 0.03, "all methods but CCSD(T) on a cluster and RPBE and ωB97M-V on a cluster": {"on_each_member's_sign": {"agree": 2, "disagree": 0}, "on_each_pair's_order": {"agree": 1, "disagree": 0}}, "all methods": {"on_each_member's_sign": {"agree": 2, "disagree": 0}, "on_each_pair's_order": {"agree": 1, "disagree": 0}}, "HSE06-D3(BJ) against r²SCAN+rVV10": {"on_each_member's_sign": {"agree": 2, "disagree": 0}, "on_each_pair's_order": {"agree": 1, "disagree": 0}, "mean_difference": 0.1, "mean_absolute_difference_as_percent_of_the_mean_size": 11.4, "mean_absolute_difference_in_changes_between_members_as_percent_of_their_mean_size": 7.9}, "rev-vdW-DF2 against r²SCAN+rVV10": {"on_each_member's_sign": {"agree": 2, "disagree": 0}, "on_each_pair's_order": {"agree": 1, "disagree": 0}, "mean_difference": -0.07, "mean_absolute_difference_as_percent_of_the_mean_size": 8.0, "mean_absolute_difference_in_changes_between_members_as_percent_of_their_mean_size": 4.0}, "CCSD(T) on a cluster against r²SCAN+rVV10": {"on_each_member's_sign": {"agree": 2, "disagree": 0}, "on_each_pair's_order": {"agree": 1, "disagree": 0}, "mean_difference": 0.38, "mean_absolute_difference_as_percent_of_the_mean_size": 43.4, "mean_absolute_difference_in_changes_between_members_as_percent_of_their_mean_size": 5.9}, "RPBE against r²SCAN+rVV10": {"on_each_member's_sign": {"agree": 2, "disagree": 0}, "on_each_pair's_order": {"agree": 1, "disagree": 0}, "mean_difference": 0.78, "mean_absolute_difference_as_percent_of_the_mean_size": 89.1, "mean_absolute_difference_in_changes_between_members_as_percent_of_their_mean_size": 27.7}, "ωB97M-V on a cluster against r²SCAN+rVV10": {"on_each_member's_sign": {"agree": 2, "disagree": 0}, "on_each_pair's_order": {"agree": 1, "disagree": 0}, "mean_difference": 0.37, "mean_absolute_difference_as_percent_of_the_mean_size": 42.3, "mean_absolute_difference_in_changes_between_members_as_percent_of_their_mean_size": 2.0}}}, {"quantity": "the adsorption energy, in eV", "methods_and_checks": ["Plane-wave PAW DFT on slabs in the DFT code, with no zero-point terms. A learned potential proposed the structures, r²SCAN+rVV10 converged them, and any other method is a single point on those. Where 17 saddles from the same search were set against experiments, mostly for small molecules on silicon and metals, r²SCAN+rVV10's energy from the gas was off by 0.38 eV on average (70% of their mean size), and too low in 16. Against seven measured activation energies of eliminations from silanes, halodisilanes and germanes in the gas, r²SCAN+rVV10 with zero-point terms was off by 0.18 eV on average (8%), and missed our mark on the changes between like reactions (0.28 eV off, or about 100% of their mean size). On those molecules ωB97M-V (7%) and CCSD(T) (5%) met our marks. The highest step of one atom's removal didn't predict the measured activation energies of eight whole etches of Si and SiO₂, and missed our mark. Three of those, all by halogens or their atoms, had a stage for which no path to a stable product was found, and the other five were off by 0.8 eV on average (about 80%). RPBE has no dispersion term, so can put a state that dispersion binds, as it does a large adsorbed molecule, far too high. The methods' agreement is therefore also counted without it. A value “on a cluster” is a hybrid's on the slab, corrected to the named method on a cluster that is cut from it, and so isn't independent of that hybrid's."], "members": [{"member": "Cl₂", "note": "Its own record lists a doubt. Its layer is crowded, and the value includes that strain or its relief.", "r²SCAN+rVV10": -0.19, "CCSD(T) on a cluster": -0.17, "HSE06-D3(BJ)": -0.19, "rev-vdW-DF2": -0.17, "RPBE": 0.09, "ωB97M-V on a cluster": -0.17}, {"member": "HCl", "note": "Its own record lists a doubt. Its layer is crowded, and the value includes that strain or its relief. ", "r²SCAN+rVV10": -0.27, "CCSD(T) on a cluster": -0.23, "HSE06-D3(BJ)": -0.27, "rev-vdW-DF2": -0.27, "RPBE": -0.14, "ωB97M-V on a cluster": -0.25}], "agreement": {"margin": 0.03, "all methods but CCSD(T) on a cluster and RPBE and ωB97M-V on a cluster": {"on_each_member's_sign": {"agree": 2, "disagree": 0}, "on_each_pair's_order": {"agree": 1, "disagree": 0}}, "all methods": {"on_each_member's_sign": {"agree": 1, "disagree": 1}, "on_each_pair's_order": {"agree": 1, "disagree": 0}}, "HSE06-D3(BJ) against r²SCAN+rVV10": {"on_each_member's_sign": {"agree": 2, "disagree": 0}, "on_each_pair's_order": {"agree": 1, "disagree": 0}, "mean_difference": 0.0, "mean_absolute_difference_as_percent_of_the_mean_size": 0.0, "mean_absolute_difference_in_changes_between_members_as_percent_of_their_mean_size": 0.0}, "rev-vdW-DF2 against r²SCAN+rVV10": {"on_each_member's_sign": {"agree": 2, "disagree": 0}, "on_each_pair's_order": {"agree": 1, "disagree": 0}, "mean_difference": 0.01, "mean_absolute_difference_as_percent_of_the_mean_size": 4.3, "mean_absolute_difference_in_changes_between_members_as_percent_of_their_mean_size": 25.0}, "CCSD(T) on a cluster against r²SCAN+rVV10": {"on_each_member's_sign": {"agree": 2, "disagree": 0}, "on_each_pair's_order": {"agree": 1, "disagree": 0}, "mean_difference": 0.03, "mean_absolute_difference_as_percent_of_the_mean_size": 13.0, "mean_absolute_difference_in_changes_between_members_as_percent_of_their_mean_size": 25.0}, "RPBE against r²SCAN+rVV10": {"on_each_member's_sign": {"agree": 1, "disagree": 1}, "on_each_pair's_order": {"agree": 1, "disagree": 0}, "mean_difference": 0.205, "mean_absolute_difference_as_percent_of_the_mean_size": 89.1, "mean_absolute_difference_in_changes_between_members_as_percent_of_their_mean_size": 187.5}, "ωB97M-V on a cluster against r²SCAN+rVV10": {"on_each_member's_sign": {"agree": 2, "disagree": 0}, "on_each_pair's_order": {"agree": 1, "disagree": 0}, "mean_difference": 0.02, "mean_absolute_difference_as_percent_of_the_mean_size": 8.7, "mean_absolute_difference_in_changes_between_members_as_percent_of_their_mean_size": 0.0}}}, {"quantity": "the reaction energy, in eV", "methods_and_checks": ["Plane-wave PAW DFT on slabs in the DFT code, with no zero-point terms. A learned potential proposed the structures, r²SCAN+rVV10 converged them, and any other method is a single point on those. Where 17 saddles from the same search were set against experiments, mostly for small molecules on silicon and metals, r²SCAN+rVV10's energy from the gas was off by 0.38 eV on average (70% of their mean size), and too low in 16. Against seven measured activation energies of eliminations from silanes, halodisilanes and germanes in the gas, r²SCAN+rVV10 with zero-point terms was off by 0.18 eV on average (8%), and missed our mark on the changes between like reactions (0.28 eV off, or about 100% of their mean size). On those molecules ωB97M-V (7%) and CCSD(T) (5%) met our marks. The highest step of one atom's removal didn't predict the measured activation energies of eight whole etches of Si and SiO₂, and missed our mark. Three of those, all by halogens or their atoms, had a stage for which no path to a stable product was found, and the other five were off by 0.8 eV on average (about 80%). RPBE has no dispersion term, so can put a state that dispersion binds, as it does a large adsorbed molecule, far too high. The methods' agreement is therefore also counted without it. A value “on a cluster” is a hybrid's on the slab, corrected to the named method on a cluster that is cut from it, and so isn't independent of that hybrid's."], "members": [{"member": "Cl₂", "note": "Its own record lists a doubt. Its layer is crowded, and the value includes that strain or its relief.", "r²SCAN+rVV10": -2.39, "CCSD(T) on a cluster": -2.24, "HSE06-D3(BJ)": -2.25, "rev-vdW-DF2": -2.12, "RPBE": -1.13, "ωB97M-V on a cluster": -2.37}, {"member": "HCl", "note": "Its own record lists a doubt. Its layer is crowded, and the value includes that strain or its relief. This value counts from a form of the surface 0.09 eV below the prepared one in r²SCAN+rVV10. ", "r²SCAN+rVV10": -0.64, "CCSD(T) on a cluster": -0.61, "HSE06-D3(BJ)": -0.56, "rev-vdW-DF2": -0.44, "RPBE": 0.24, "ωB97M-V on a cluster": -0.68}], "agreement": {"margin": 0.03, "all methods but CCSD(T) on a cluster and RPBE and ωB97M-V on a cluster": {"on_each_member's_sign": {"agree": 2, "disagree": 0}, "on_each_pair's_order": {"agree": 1, "disagree": 0}}, "all methods": {"on_each_member's_sign": {"agree": 1, "disagree": 1}, "on_each_pair's_order": {"agree": 1, "disagree": 0}}, "HSE06-D3(BJ) against r²SCAN+rVV10": {"on_each_member's_sign": {"agree": 2, "disagree": 0}, "on_each_pair's_order": {"agree": 1, "disagree": 0}, "mean_difference": 0.11, "mean_absolute_difference_as_percent_of_the_mean_size": 7.3, "mean_absolute_difference_in_changes_between_members_as_percent_of_their_mean_size": 3.4}, "rev-vdW-DF2 against r²SCAN+rVV10": {"on_each_member's_sign": {"agree": 2, "disagree": 0}, "on_each_pair's_order": {"agree": 1, "disagree": 0}, "mean_difference": 0.235, "mean_absolute_difference_as_percent_of_the_mean_size": 15.5, "mean_absolute_difference_in_changes_between_members_as_percent_of_their_mean_size": 4.0}, "CCSD(T) on a cluster against r²SCAN+rVV10": {"on_each_member's_sign": {"agree": 2, "disagree": 0}, "on_each_pair's_order": {"agree": 1, "disagree": 0}, "mean_difference": 0.09, "mean_absolute_difference_as_percent_of_the_mean_size": 5.9, "mean_absolute_difference_in_changes_between_members_as_percent_of_their_mean_size": 6.9}, "RPBE against r²SCAN+rVV10": {"on_each_member's_sign": {"agree": 1, "disagree": 1}, "on_each_pair's_order": {"agree": 1, "disagree": 0}, "mean_difference": 1.07, "mean_absolute_difference_as_percent_of_the_mean_size": 70.6, "mean_absolute_difference_in_changes_between_members_as_percent_of_their_mean_size": 21.7}, "ωB97M-V on a cluster against r²SCAN+rVV10": {"on_each_member's_sign": {"agree": 2, "disagree": 0}, "on_each_pair's_order": {"agree": 1, "disagree": 0}, "mean_difference": -0.01, "mean_absolute_difference_as_percent_of_the_mean_size": 2.0, "mean_absolute_difference_in_changes_between_members_as_percent_of_their_mean_size": 3.4}}}]}